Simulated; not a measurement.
{"formula": "Cs2NiMnS4", "space_group": "Fddd", "property": "electric field gradients and quadrupole couplings", "method": {"name": "r²SCAN+rVV10", "program": "our DFT code", "known_error": "In our tests on 74 crystals, none a known magnet or with a U, 83 quadrupole couplings lay typically 10% from the measured ones, but small ones can be far off, and in four salts with nearly degenerate d orbitals Fe's Mössbauer splittings were mostly 1.6 to 3 times too large."}, "notes": ["The gradients are for atoms at rest. Vzz is the tensor's principal value of largest size. A coupling is the size of eQVzz/h, for the isotope's tabulated quadrupole moment Q (Stone, IAEA, INDC(NDS)-0833, 2021).", "The gradient at Ni is less sure than the known error says. In our repeats of gradients over 0.3 × 10²¹ V/m² that passed our other checks, our DFT code's and VASP's sizes differed by over a quarter at 17 of 48 sites of Ni and 12 of 44 of Ir, against 4% of all others.", "The gradients are those of the magnetic state, whose order, uneven filling of the orbitals or slight distortion can give a site a gradient or an asymmetry that the structure's symmetry forbids. Where it makes a site's atoms differ, the largest is given. An NQR line leaves out the hyperfine field of that order, which would split it.", "The remaining notes are on the crystal's structure and ground state.", "Without a U, r²SCAN+rVV10 can turn an insulating sulfide or selenide with moments into a metal, as r²SCAN did GaV₄S₈ in our tests, though most such metals had no gap in HSE06 either.", "r²SCAN+rVV10 can give a metal moments that are too large, or that the real one lacks, and can choose the wrong order."], "caution": "Some of these results are doubtful; see the notes after them.", "structure": {"origin_choice": 2, "cell": {"a": 5.502, "b": 13.53, "c": 24.192}, "sites": [["Cs", "16g", 0.125, 0.125, 0.3013], ["Ni", "8a", 0.125, 0.125, 0.125], ["Mn", "8b", 0.125, 0.125, 0.625], ["S", "32h", 0.1227, 0.2856, 0.825]], "relaxed_in": "r²SCAN+rVV10", "starting_structure": "a calculated one from the Alexandria database"}, "values": {"sites": {"Cs": {"Vzz_1e21_V_per_m2": 4.72, "asymmetry": 0.55, "isotope": "133Cs", "quadrupole_coupling_size_MHz": 0.392, "highest_NQR_line_MHz": 0.081}, "Ni": {"Vzz_1e21_V_per_m2": 1.7, "asymmetry": 0.21, "isotope": "61Ni", "quadrupole_coupling_size_MHz": 6.65, "highest_NQR_line_MHz": 3.35}, "Mn": {"Vzz_1e21_V_per_m2": -0.9, "asymmetry": 0.38, "Vzz_axis": "along a", "isotope": "55Mn", "quadrupole_coupling_size_MHz": 7.19, "highest_NQR_line_MHz": 2.1}, "S": {"Vzz_1e21_V_per_m2": -6.17, "asymmetry": 0.17, "isotope": "33S", "quadrupole_coupling_size_MHz": 10.4, "highest_NQR_line_MHz": 5.21}}}, "ground_state": {"method": "r²SCAN+rVV10", "program": "our DFT code", "energy_above_hull_meV_per_atom": 44, "magnetic_order": "antiferromagnetic", "kind_of_order_is_decided_in_this_method": false}, "notes_on_the_results": {"notes": ["By Löwdin's projections, Mn's d orbitals hold 5.56 electrons, and dxy + dx²−y² − (dxz + dyz)/2 − dz² is +0.01, with z along the axis of Vzz. These counts move charge from anions to cations, so they compare only between sites with like neighbours, and to about 0.03 electron. A positive imbalance makes Vzz more positive, but uneven p orbitals, which aren't counted, often outweigh it.", "At Cs, Ni and S, a coarser mesh of k-points may change the gradient by up to a quarter, or by 0.04 × 10²¹ V/m² where it is small.", "The remaining notes are on the crystal's structure and ground state.", "The magnetic order is undecided, since the lowest states are too close to rank with confidence."]}, "run_times": {"this_property": ["Our DFT code, r²SCAN+rVV10 single point with electric field gradients, 2 runs (16 atoms, spin-polarised): 2.5 min (225 k-points) and 5.9 min (540 k-points) on 16 vCPUs (Intel Xeon).", "Our DFT code, r²SCAN+rVV10 single point (16 atoms, 225 k-points, spin-polarised): 4.5 min on 16 vCPUs (Intel Xeon).", "Together these used 3.5 vCPU-hours."]}}